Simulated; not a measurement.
{"formula": "YVO4", "space_group": "I4_1/a", "property": "band gap", "method": {"name": "HSE06, without phonons or spin–orbit coupling, but for the values that name the coupling", "program": "dft", "known_error": "In our tests on 35 oxides of early transition metals to which it gave over 4 eV, HSE06's gap was always wider than the measured one, mostly an edge of absorption, by 1.0 eV on average."}, "notes": ["The remaining notes are on the crystal's structure and ground state.", "A real form can lie above another if it is made at high pressure or temperature. DFT can also misrank two forms, as r²SCAN puts rutile above anatase, and hcp Co above bcc."], "structure": {"origin_choice": 2, "cell": {"a": 5.028, "c": 11.203}, "sites": [["Y", "4a", 0, 0.25, 0.125], ["V", "4b", 0, 0.25, 0.625], ["O", "16f", 0.1446, 0.0034, 0.2946]], "relaxed_in": "r²SCAN", "starting_structure": "a calculated one from the Open Quantum Materials Database"}, "values": {"band_gap_eV": 4.4, "gap_type": "direct", "valence_top_at": "Γ", "conduction_bottom_at": "Γ", "least_direct_gap_eV": 4.4, "band_gap_with_spin_orbit_eV": 4.4}, "measured": ["Measured on YVO4 (zircon, I41/amd): band gap 3.8 eV (single crystal, optical absorption and reflectance).", "Measured on YVO4 (I41/amd): band gap 3.5 eV (host of activated phosphor).", "Measured on YVO4 (I41/amd): band gap 3.5 eV."], "ground_state": {"method": "r²SCAN", "program": "dft", "energy_above_hull_meV_per_atom": 23, "band_gap_eV": 3.17, "magnetic_order": "none"}, "notes_on_the_results": {"notes": ["Spin–orbit coupling doesn't change the gap in r²SCAN on this structure, and so is taken not to change HSE06's.", "The remaining notes are on the crystal's structure and ground state.", "The crystal's relaxation began in space group C2/c with 12 atoms in the primitive cell, and ended within 0.03 Å of the higher symmetry of space group I4_1/a.", "The crystal lies 23 meV per atom above another structure of this formula, a measured one (COD 9009764) in space group I4_1/amd."]}, "run_times": {"this_property": ["HSE06 single point with band energies (12 atoms, 32 k-points, bands at 2 k-points): 18 s on 16 vCPUs (AMD EPYC).", "r²SCAN+SOC single point with band energies (12 atoms, 75 k-points, with a search for the band edges): 54 s on 16 vCPUs (Intel Xeon).", "Together these used 19 vCPU-minutes.", "Of these, the runs added for a study of the band edges with spin–orbit coupling used 14 vCPU-minutes."]}}